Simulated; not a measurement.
{"formula": "BaYAgTe3", "space_group": "Cmcm", "property": "Seebeck coefficient against doping and temperature", "of": {"carriers": "holes"}, "method": {"name": "Boltzmann equation at a constant relaxation time, on HSE06's bands with spin–orbit coupling, as our own script fitted them to its levels and r²SCAN's", "program": "The DFT code and BoltzTraP2 26.3.1", "known_error": "In our tests on 16 doped crystals with gaps under 1 eV in r²SCAN, it missed 66 measured coefficients by 20 μV/K in the median, and nine in ten by under 70. Our checks add no k-points between the lines that a note describes, so a value can occasionally be off by several times what they show, above all where many bands cross near an edge, as in a supercell."}, "notes": ["Each mass is that of one parabolic band with as many holes and the same conductivity or Seebeck coefficient.", "The values without an axis are for grains of all orientations side by side.", "While one sign of carrier conducts, the coefficient depends on how the relaxation time changes with energy, and not on its length. The second set of values has scattering in proportion to the density of states, which in doped crystals missed measurements by more, nearly always falling short, and sometimes had the wrong sign.", "Doping only moves the Fermi level in the static crystal's bands, which is crude at 10²¹ per cm³. Phonon drag and polarons are left out, and whether the crystal can be so doped or so heated isn't calculated.", "The remaining notes are on the crystal's structure and ground state.", "r²SCAN+rVV10 puts Cu's and Ag's filled d levels too high, so such a compound's gap is typically 0.6 to 1.1 eV too narrow, and can close.", "With spin–orbit coupling a gap in r²SCAN+rVV10 is usually too narrow, so it needn't be nearer the real one than the gap without."], "structure": {"cell": {"a": 4.505, "b": 14.955, "c": 11.417}, "sites": [["Ag", "4c", 0, 0.4683, 0.25], ["Ba", "4c", 0, 0.7551, 0.25], ["Y", "4a", 0, 0, 0], ["Te", "4c", 0, 0.0797, 0.25], ["Te", "8f", 0, 0.3608, 0.0509]], "relaxed_in": "r²SCAN+rVV10", "starting_structure": "a measured one from the Crystallography Open Database"}, "values": {"net_doping_per_cm3": [1e+18, 1e+19, 1e+20, 1e+21], "seebeck_coefficient_microvolt_per_K": {"300 K": [361, 180, 79, 22], "600 K": [486, 295, 145, 43], "900 K": [560, 369, 195, 63]}, "seebeck_coefficient_with_scattering_by_density_of_states_microvolt_per_K": {"300 K": [294, 116, 25, 8], "600 K": [396, 205, 65, 14], "900 K": [462, 270, 106, 20]}, "seebeck_coefficient_by_axis_microvolt_per_K": {"a": {"300 K": [354, 173, 69, 27], "600 K": [472, 281, 135, 52], "900 K": [548, 358, 189, 74]}, "b": {"300 K": [376, 198, 94, 21], "600 K": [511, 319, 158, 40], "900 K": [578, 386, 204, 60]}, "c": {"300 K": [362, 182, 81, 17], "600 K": [489, 298, 147, 33], "900 K": [564, 370, 195, 51]}}, "conductivity_over_relaxation_time_1e18_per_ohm_m_s": {"300 K": [0.075, 0.7, 5.3, 37], "600 K": [0.061, 0.59, 5.1, 35], "900 K": [0.053, 0.52, 4.8, 34]}, "conductivity_over_relaxation_time_by_axis_1e18_per_ohm_m_s": {"a": {"300 K": [0.11, 1.0, 6.6, 44], "600 K": [0.082, 0.79, 6.2, 44], "900 K": [0.067, 0.66, 5.8, 42]}, "b": {"300 K": [0.036, 0.35, 3.5, 25], "600 K": [0.035, 0.35, 3.5, 25], "900 K": [0.034, 0.34, 3.3, 24]}, "c": {"300 K": [0.079, 0.74, 5.8, 40], "600 K": [0.065, 0.63, 5.6, 38], "900 K": [0.057, 0.57, 5.2, 35]}}, "undoped_seebeck_coefficient_microvolt_per_K": {"600 K": 87, "900 K": 28}, "undoped_seebeck_coefficient_with_scattering_by_density_of_states_microvolt_per_K": {"600 K": 339, "900 K": 134}, "undoped_seebeck_coefficient_by_axis_microvolt_per_K": {"a": {"600 K": -82, "900 K": -129}, "b": {"600 K": 11, "900 K": 18}, "c": {"600 K": 461, "900 K": 335}}, "undoped_conductivity_over_relaxation_time_1e18_per_ohm_m_s": {"600 K": 7.7e-05, "900 K": 0.0049}, "undoped_conductivity_over_relaxation_time_by_axis_1e18_per_ohm_m_s": {"a": {"600 K": 0.00012, "900 K": 0.0076}, "b": {"600 K": 4.8e-05, "900 K": 0.0032}, "c": {"600 K": 6.4e-05, "900 K": 0.004}}, "undoped_carriers_of_each_sign_per_cm3": {"600 K": 690000000000000.0, "900 K": 4.9e+16}, "fermi_level_below_the_valence_band_top_eV": {"300 K": [-0.04, 0.03, 0.16, 0.48], "600 K": [-0.15, -0.03, 0.14, 0.47], "900 K": [-0.29, -0.11, 0.1, 0.46]}, "conductivity_mass_in_electron_masses": {"300 K": [0.37, 0.4, 0.53, 0.77], "600 K": [0.47, 0.48, 0.55, 0.79], "900 K": [0.54, 0.54, 0.59, 0.83]}, "seebeck_mass_in_electron_masses": {"300 K": [0.35, 0.38, 0.59, 0.73], "600 K": [0.47, 0.49, 0.62, 0.72], "900 K": [0.57, 0.58, 0.66, 0.71]}, "highest_power_factor_over_relaxation_time_1e10_W_per_m_K2_s": {"300 K": 3.6, "600 K": 12, "900 K": 21}, "doping_at_that_power_factor_per_cm3": {"300 K": 2e+20, "600 K": 2e+20, "900 K": 3e+20}, "seebeck_coefficient_at_that_power_factor_microvolt_per_K": {"300 K": 63, "600 K": 104, "900 K": 133}, "with_a_coefficient_of_at_least_100_microvolt_per_K": {"highest_power_factor_over_relaxation_time_1e10_W_per_m_K2_s": {"300 K": 2.7}, "doping_at_that_power_factor_per_cm3": {"300 K": 5e+19}, "seebeck_coefficient_at_that_power_factor_microvolt_per_K": {"300 K": 100}}, "gap_of_these_bands_eV": 1.09}, "ground_state": {"method": "r²SCAN+rVV10", "program": "dft", "energy_above_hull_meV_per_atom": 0, "magnetic_order": "none"}, "notes_on_the_results": {"notes": ["The bands are r²SCAN's, corrected by a fit to HSE06's own levels at 36 k-points. Near the edges the fit misses a point that is left out of it by about 2 meV, on average.", "The bands have a gap of 1.09 eV, against a gap of 0.82 eV in r²SCAN with spin–orbit coupling.", "Within 0.3 eV of their top, the valence bands have maxima at Γ (one valley) and at Γ (one valley, 0.14 eV lower).", "The sums count the calculated bands' states within 1.2 eV of the band edges, with BoltzTraP2's limit on the Fermi function's argument (fd._FD_XMAX) set to 60. For the second set, our script finds the mean squared velocity at each energy in bins of 0.005 meV, on up to eight randomly shifted k-meshes.", "BoltzTraP2 interpolated the bands from 303 k-points that symmetry leaves distinct, and misses further points near the edges by about 1 meV. The crystal's lattice planes lie up to 11.4 Å apart, so each k-point near a band edge was put on a line of 12 across the zone, at right angles to those planes. As a check, the sums were repeated with lines of half as many, and with a Fourier series that is smoother from one line to the next, each time with other random shifts. That changes the given tables of Seebeck coefficients and conductivities by 2% or less, with a coefficient's size taken as at least 86 μV/K and at most 500.", "The undoped values hang on the gap, and the coefficient above all on the assumption that electrons and holes have the same relaxation time. At 600 and 900 K they hold only for a perfect crystal, since a real one's defects can outnumber so few carriers. At 300 K so few carriers cross the gap that they aren't given.", "The highest power factor is sought among the dopings of 10¹⁷ to 10²¹ per cm³ that give the coefficient the carriers' own sign, and leave the Fermi level within 0.5 eV of the gap. At 300 K its coefficient is under 100 μV/K in size, so the carriers' own conduction of heat would leave a poor thermoelectric."]}, "run_times": {"this_property": ["r²SCAN single point, 2 runs (12 atoms): 11 s (24 k-points) and 41 s (120 k-points) on 4 vCPUs.", "r²SCAN single point with band energies (12 atoms, 24 k-points, bands at 49 k-points): 8 s on 16 vCPUs (AMD EPYC).", "r²SCAN single point with band energies (12 atoms, 24 k-points, bands at 8 k-points): 25 s on 4 vCPUs (Intel Xeon).", "r²SCAN+SOC single point with band energies, 6 runs (12 atoms, 24 k-points): from 18 s (bands at 6 k-points) to 94 s (bands at 80 k-points) on 16 vCPUs, summing to 6.2 min.", "Gaussian-process model of a hybrid's correction to the bands, 3 runs: 2 s each on 4 vCPUs (AMD EPYC), summing to 6 s.", "HSE06+SOC single point with band energies, 3 runs (12 atoms, 12 k-points, light settings): from 2.1 min (bands at 9 k-points) to 2.8 min (bands at 12 k-points) on 32 vCPUs (AMD EPYC), summing to 7.0 min.", "BoltzTraP2, band interpolation and Boltzmann transport, 3 runs (12 atoms, 7 bands): from 5 s to 8 s (both of those: 303 irreducible k-points) on 4 vCPUs (AMD EPYC), summing to 19 s.", "BoltzTraP2, band interpolation and search for valleys (12 atoms, 7 bands, 149 irreducible k-points): 2 s on 4 vCPUs (AMD EPYC).", "Together these used 5.6 vCPU-hours."]}}